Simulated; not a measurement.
{"formula": "BiSCl", "space_group": "Pnma", "property": "relaxed structure and ground state", "method": {"name": "PBE", "program": "VASP 6.6.1", "in_general": "The crystal is relaxed with density functional theory in VASP, a plane-wave PAW code, using PBE, a GGA functional, with spin. DFT starts from a learned potential's guess (PET-MAD or PET-OMat) where that lies near the starting structure, and from the starting structure too where the guess goes far. A few collinear magnetic orders are tried wherever a moment survives, and the relaxation keeps the starting symmetry unless such an order lowers it. All this is at 0 K, for perfectly ordered crystals, without zero-point energy, spin–orbit coupling, a Hubbard U or long-range dispersion forces. VASP gives the energies, forces and stresses, and our own optimiser moves the atoms and the cell, with the stress corrected for the finite cutoff.", "caveats": ["Spin–orbit coupling, which is left out, may narrow this gap. In our tests on 266 insulators with bismuth, pooled over methods from PBE and r²SCAN to hybrids and G₀W₀, it took 0.45 eV off the gap in the median, and up to 1.7."]}, "values": {"volume_Å3_per_atom": 30.07, "density_g_per_cm3": 5.09, "formation_energy_eV_per_atom": -0.669, "band_gap_eV": 1.86, "least_direct_gap_eV": 1.86, "magnetic_order": "none"}, "structure": {"cell": {"a": 7.676, "b": 3.99, "c": 11.78}, "sites": [["Bi", "4c", 0.1059, 0.25, 0.1269], ["S", "4c", 0.3043, 0.25, 0.479], ["Cl", "4c", 0.0689, 0.25, 0.7322]], "relaxed_in": "PBE", "starting_structure": "a measured one from the Crystallography Open Database", "before_relaxation": {"space_group": "Pnma", "cell": {"a": 7.751, "b": 3.995, "c": 9.992}, "sites": [["Bi", "4c", 0.1397, 0.25, 0.1323], ["S", "4c", 0.3214, 0.25, 0.4514], ["Cl", "4c", 0.0194, 0.25, 0.6927]]}}, "measured": ["Measured at an unlisted temperature: a = 7.751 Å, b = 3.995 Å and c = 9.992 Å (Voutsas and Rentzeperis, Zeitschrift für Kristallographie 152, 109, 1980; COD 8103601). The relaxed volume is 16.6% larger. In the measured cell, the relaxed fractional coordinates put every atom within 0.55 Å of its measured place."], "notes_on_the_results": {"notes": ["Relaxed BiSCl: space group Pnma, 12 atoms in the primitive cell, 30.07 Å³ per atom, 5.09 g/cm³", "Neighbours: Bi has 3 S (1 at 2.63 and 2 at 2.74 Å) and 4 Cl (2 at 2.92 and 2 at 3.43 Å). S has 3 Bi (1 at 2.63 and 2 at 2.74 Å). Cl has 4 Bi (2 at 2.92 and 2 at 3.43 Å, the nearest two 86° apart). The shortest Bi–Bi distance is 3.94 Å.", "The strongest bonds, judged by their lengths, form chains, and the shortest contact between those is Bi–Cl at 3.43 Å.", "DFT ends in this structure from a learned potential's guess, which lay near the starting structure.", "Formation energy: −0.669 eV per atom, from rhombohedral Bi (space group R-3m), orthorhombic S₈ (space group Fddd) and Cl₂ molecules.", "Magnetism: no moments survive from a start with parallel spins.", "Band gap (PBE): 1.86 eV, direct, at Γ. Spin–orbit coupling, which is left out, may narrow this gap. In our tests on 266 insulators with bismuth, pooled over methods from PBE and r²SCAN to hybrids and G₀W₀, it took 0.45 eV off the gap in the median, and up to 1.7."]}, "run_times": {"this_calculation": ["VASP, PBE single point (12 atoms, 16 k-points, spin-polarised, light settings): 54 s on 16 vCPUs (AMD EPYC).", "The learned potential PET-OMat, finite-difference Hessian to precondition DFT's relaxation, 3 runs (12 atoms): 11 to 12 s each on 4 vCPUs (AMD EPYC), summing to 35 s.", "VASP, PBE relaxation, 3 runs (12 atoms): from 60 s (16 k-points, 3 steps) to 5.1 min (16 k-points, 12 steps) on 16 vCPUs, summing to 9.7 min.", "VASP, PBE single point with band energies (12 atoms, 24 k-points, bands at 79 k-points): 2.6 min on 16 vCPUs (AMD EPYC).", "Together these used 3.6 vCPU-hours."]}}